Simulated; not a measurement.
{"formula": "BaCaZnSn", "space_group": "F-43m", "property": "effective masses", "method": {"name": "r²SCAN without spin–orbit coupling or phonons, as the bare bands' conductivity masses, averaged over each edge's carriers at 300 K", "program": "The DFT code and BoltzTraP2 26.3.1"}, "notes": ["The distance to the next band is the least at one k-point, among the states within 0.1 eV of the edge.", "Coordinates of k are in the reciprocal axes of the conventional cell."], "caution": "Some of these results are doubtful; see the notes after them.", "values": {"electron_mass_mₑ": 0.17, "electron_density_of_states_mass_mₑ": 1.5, "effective_density_of_conduction_states_at_300_K_per_cm3": 4.6e+19, "conduction_bottom_at": "near k = (0.36, 0.01, 0)", "distance_to_the_next_conduction_band_eV": 0.6, "hole_mass_mₑ": 0.25, "hole_density_of_states_mass_mₑ": 1.6, "effective_density_of_valence_states_at_300_K_per_cm3": 5.2e+19, "valence_top_at": "near k = (0.35, 0.34, 0.34)", "distance_to_the_next_valence_band_eV": 0.9}, "structure": {"cell": {"a": 7.991}, "sites": [["Ba", "4a", 0, 0, 0], ["Ca", "4b", 0.5, 0.5, 0.5], ["Zn", "4c", 0.25, 0.25, 0.25], ["Sn", "4d", 0.75, 0.75, 0.75]], "relaxed_in": "r²SCAN", "starting_structure": "a calculated one from the Alexandria database"}, "ground_state": {"method": "r²SCAN", "program": "dft", "energy_above_hull_meV_per_atom": 158, "magnetic_order": "none"}, "notes_on_the_results": {"notes": ["The gap of these bands, 0.16 eV, is well under HSE06's with spin–orbit coupling, 0.27, so a light band's mass is probably too light.", "The remaining notes are on the crystal's structure and ground state.", "In r²SCAN, a gap as narrow as this crystal's is often half the real one, or less."], "on_the_method": {"known_error": "These bands' gap is far from HSE06's, which our tests don't cover, and a light band's mass can then be off by a factor of two or more."}}, "run_times": {"this_property": ["r²SCAN single point with band energies, 7 runs (4 atoms, 6×6×6 k-mesh): from 4 s (bands at 2 k-points) to 16 s (bands at 320 k-points) on 4 vCPUs (AMD EPYC), summing to 78 s.", "BoltzTraP2, band interpolation and Boltzmann transport (4 atoms, 3 bands, 592 irreducible k-points): 15 s on 4 vCPUs (AMD EPYC).", "Together these used 6.2 vCPU-minutes."]}}